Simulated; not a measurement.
{"formula": "CoPd4Pt5", "space_group": "P4/mmm", "property": "magnetocrystalline anisotropy and orbital moments", "method": {"name": "r²SCAN with spin–orbit coupling, in the projected form, by second variation, summed by tetrahedra", "program": "dft", "known_error": "On 20 ferromagnetic metals in our tests, given their measured structures and orders, it had the measured easy direction for 16 and the anisotropy constant within a factor of two for 10, but another order can reverse its sign. r²SCAN has no unique form for spins that can tilt. On 60 random magnets with small cells, in the DFT code but with smearing, older PAW data and coarser k-meshes, the spin–orbit part in its multicollinear form, which we trust less, differed from the projected form's by a median of 21%, and had the other sign for 6. In the projected form, second variation came within 10% of self-consistent runs for 56 of the 58 of those that had both."}, "notes": ["The anisotropy field is 2K/M, the magnetic hardness is √(K/μ₀M²), and the bound on the energy product is for a coercivity as large as that field.", "With so heavy an element, second variation can be a third off a self-consistent result.", "The anisotropy is for 0 K, and includes the dipolar energy. We haven't tested the orbital moments against measurements.", "An element's sites are numbered as they come in the structure.", "The remaining notes are on the crystal's structure and ground state.", "r²SCAN puts the magnetic metals Cr, Fe and Co too low in energy beside many of their compounds, so one that has been made can seem unstable, most of all where that element is among its competing phases.", "r²SCAN can give a metal moments that are too large, or that the real one lacks, and can choose the wrong order."], "structure": {"cell": {"a": 2.742, "c": 19.604}, "sites": [["Co", "1a", 0, 0, 0], ["Pd", "2g", 0, 0, 0.1943], ["Pd", "2g", 0, 0, 0.3983], ["Pt", "1d", 0.5, 0.5, 0.5], ["Pt", "2h", 0.5, 0.5, 0.0903], ["Pt", "2h", 0.5, 0.5, 0.2968]], "relaxed_in": "r²SCAN", "starting_structure": "a calculated one from the Alexandria database"}, "values": {"anisotropy_constant_MJ_per_m3": 3.89, "anisotropy_energy_meV_per_magnetic_atom": 3.6, "easy_axis": "c", "direction_is_clear_of_the_k_point_error": true, "anisotropy_field_T": 24, "magnetic_hardness_parameter": 5.53, "bound_on_the_energy_product_kJ_per_m3": 32, "spin_magnetisation_T": 0.4, "orbital_moments_μB": {"spins along c": {"Co": 0.082, "Pd1": 0.016, "Pd2": 0.0, "Pt1": 0.094, "Pt2": 0.092, "Pt3": 0.081}, "spins along [110]": {"Co": 0.044, "Pd1": -0.009, "Pd2": -0.023, "Pt1": 0.137, "Pt2": 0.105, "Pt3": 0.136}}}, "ground_state": {"method": "r²SCAN", "program": "dft", "energy_above_hull_meV_per_atom": 10, "magnetic_order": "ferromagnetic"}, "notes_on_the_results": {"notes": ["Spin–orbit coupling is added to the collinear state by second variation. In r²SCAN the spin moments within atomic spheres are Co 2.28, Pd1 0.30, Pd2 0.33, Pt1 0.33, Pt2 0.39, Pt3 0.31 μB. The magnetic atoms are taken to be those of Co.", "The easy axis is c. Spins at right angles to it, along [110], cost 3.58 meV per magnetic atom more, so K = 3.89 MJ/m³, to within about 0.33 from the k-points and how they are summed.", "In meV per magnetic atom, the energy along [110] less that along c is made of +3.79 from spin–orbit coupling in second variation with smearing, −0.15 from removing the smearing and −0.06 from the dipolar fields between the atoms (without a sample's shape). Half the change in each element's spin–orbit energy is Co +0.15, Pd −0.47, Pt +2.46. That splits what two elements cause together equally between them, and would add up to the first part if second order were exact. Here the shares add up to +2.14, which is far from it, so they are at best a rough guide to which element causes the anisotropy.", "Orbital moments are means over a site's atoms, projected on orthogonalised (Löwdin) atomic orbitals, in second variation, and positive where parallel to the atom's spin.", "The dipolar part is summed over the spin density of the run without spin–orbit coupling. It leaves out each atom's field on itself, taking an atom to be all the points that lie nearest to it.", "In its projected form, r²SCAN sees the spin density only along the direction that is being tested, so a tilt of the spins away from that direction has no exchange field.", "The finest k-mesh has 2,592 points. The directions' energies are summed on it by tetrahedra, which have no smearing but converge more slowly with the k-mesh. The density, the spin and orbital moments and the elements' shares have a Gaussian smearing of 0.1 eV. The PAW data and the cutoff, of 627 eV, are the defaults of the DFT code."]}, "run_times": {"this_property": ["r²SCAN single point (10 atoms, 324 k-points, spin-polarised): 33 s on 4 vCPUs (Intel Xeon).", "NumPy and SciPy, dipolar sum over the spin density: 4 s on 4 vCPUs (Intel Xeon).", "r²SCAN single point with force-theorem magnetic anisotropy, continued from the converged state, 2 runs (10 atoms, 324 k-points, spin-polarised): 82 s and 3.7 min (2,592-point k-mesh for the non-self-consistent bands) on 4 vCPUs (Intel Xeon).", "Together these used 23 vCPU-minutes."]}}